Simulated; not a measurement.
{"formula": "V2CoIr5", "space_group": "Pbam", "property": "Bader charges", "method": {"name": "r²SCAN, with Bader's analysis of the density", "program": "our DFT code", "known_error": "In our tests on over 100 crystals, our DFT code's and VASP's mean charges of an element differed by 0.01 e in the median, and by about 0.3 e at most, in perchlorates, where our DFT code's match a calculation with all the electrons."}, "notes": ["Sites are numbered by element in the order of the structure's list, and are given only where an element's atoms differ by 0.05 e or more.", "A Bader charge is not an oxidation state: in a salt it's usually smaller, and in an alloy it also counts how the atoms share the space.", "Our own script averages the atoms' charges, and gives any maximum of the density on a bond between two like atoms of a non-metal or metalloid to those atoms.", "Electrons between the atoms, as in an electride, count as an atom's unless the density has a maximum there.", "The values leave out spin–orbit coupling.", "The remaining notes are on the crystal's structure and ground state.", "r²SCAN puts the magnetic metals Cr, Fe and Co too low in energy beside many of their compounds, so one that has been made can seem unstable, most of all where that element is among its competing phases.", "r²SCAN can give a metal moments that are too large, or that the real one lacks, and can choose the wrong order."], "values": {"mean_charges_e": {"V": 1.38, "Co": 0.18, "Ir": -0.59}, "charges_of_unlike_sites_e": {"Ir1": -0.61, "Ir2": -0.62, "Ir3": -0.55}, "mean_basin_volumes_Å3": {"V": 8.5, "Co": 10.2, "Ir": 16.0}}, "structure": {"cell": {"a": 5.329, "b": 10.635, "c": 3.78}, "sites": [["V", "4g", 0.2505, 0.1227, 0], ["Co", "2b", 0, 0, 0.5], ["Ir", "2d", 0, 0.5, 0.5], ["Ir", "4g", 0.2337, 0.8802, 0], ["Ir", "4h", 0.0123, 0.2493, 0.5]], "relaxed_in": "r²SCAN", "starting_structure": "a calculated one from the Alexandria database"}, "ground_state": {"method": "r²SCAN", "program": "our DFT code", "energy_above_hull_meV_per_atom": 34, "magnetic_order": "antiferromagnetic"}, "run_times": {"this_property": ["Our DFT code, r²SCAN single point with Bader charges (32 atoms, 224 k-points, spin-polarised): 4.1 min on 16 vCPUs (AMD EPYC)."]}}